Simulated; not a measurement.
{"property": "core-level binding energies and their shifts (XPS)", "surface": "bare 4H-SiC(11-20)", "species": "HBr (hydrogen bromide), after a reaction on the surface. It is split into Br (bonded to the surface's Si) and H (bonded to the surface's C). Within the adsorbate 1 Br–H bond opened.", "structure_from": "r²SCAN+rVV10 in our DFT code relaxed it, after a search with a learned potential. That search was for the whole adsorbate and met this product on the way, so other products may lie lower, and the barrier to it wasn't calculated. In that functional it lies at -3.30 eV from the clean slab and the free adsorbate.", "series": ["Core levels of the products of the adsorption of the hydrogen halides on bare 4H-SiC(11-20), changing the halogen", "Core levels of the products of the adsorption of HBr on the bare nonpolar faces of hexagonal semiconductors, changing the compound"], "slab": "The slab was cut from the bulk crystal, with 7 atomic layers and a bare, relaxed back. The lowest 3 are held. The best arrangements from annealing with the learned potential PET-MAD-S were at most 0.01 eV lower in DFT. Here its cell has 56 Si, 56 C, Br and H in all, on 1.07 nm², which makes 0.93 of the added species per nm².", "definition": "A binding energy is the energy that takes one electron out of that atom's core shell, with the other electrons relaxed and the nuclei held, as in the main line of an X-ray photoelectron spectrum (XPS). It counts from the clean face's vacuum level, with the substrate's own lines held where they are on the clean face, as spectra are aligned in practice. A measured spectrum counts from the sample's Fermi level, and so lies several eV lower, so it's the distances between the lines here, the substrate's included, that compare with one. A shift is this line less the other, so that a positive one is a higher binding energy. Its initial-state part is the change in the depth of the shell's Kohn–Sham level without a hole, and its final-state part is the rest, which is negative where the hole is better screened. Satellites, multiplets and vibrations are left out.", "method": "Plane-wave PAW DFT in VASP 6.6.1, in r²SCAN, HSE06 and PBEsol, all on that one structure, with a cutoff of 450 eV, real-space projectors, Gaussian smearing of 0.05 eV, a shifted 2×2 mesh, and the Coulomb kernel cut off across the vacuum. The PAW files are Si_GW, C, Br_GW and H. Each energy is the difference of two self-consistent total energies, with and without the hole (ΔSCF). The hole is spherical and has no spin, and the rest of the core is frozen. The runs have no spin. The electron leaves the slab. Our own classical correction turns the thin slab, with a hole in every cell, into a thick solid with one hole. It treats the hole as a charge in a layered dielectric (after Komsa and Pasquarello, Phys. Rev. Lett. 110, 095505, 2013), whose permittivity is the slab's own answer to a field in r²SCAN. With a hole the bands' fillings are held, with few or no empty bands, so VASP's warnings of too few bands and of their order are expected. The energy is minimised until a step gains under 3 meV, or for at most 16 steps (twice, if those still gain over 30), in PBEsol from the ground state's orbitals, and then in each other functional from the last one's. That aims at the state which grows out of the ground state, though where the hole pulls an empty level down, electrons can drift into it. HSE06 took one point of that mesh, plus r²SCAN's change from there to the whole mesh. Charges are Bader's, from critic2, and count the hole's own. They're only a rough guide to a shift, since a hole makes its atom's basin swell, and the border between two atoms of one element moves easily. So a species' gain of Bader electrons overstates what the hole draws from the slab, most of all where its atom is bonded to the surface. A bond here is a distance within about 0.4 Å of the sum of two covalent radii.", "scale": "The calculation gives only differences, so each functional is made to match one measured line of each element, which no shift depends on: Br 3d5/2 at 77.36 eV in HBr gas (as given by Beach, 1985); Si 2p3/2 at 107.1 eV in SiH4 gas (our estimate from the 107.3 eV that Ozaki et al., 2016 give for Si 2p, which we take for the doublet's centre); C 1s at 290.84 eV in CH4 gas (as given by Wang and Chong, 2025).", "known_errors": "Our lab check was on bare and ended faces of Si, Ge, diamond and SiC, small organic molecules on Si and Ge, and bare III–V faces. r²SCAN missed 31 measured shifts between two lines of one element in one sample by 0.12 eV on average, or 25% of their mean size (HSE06 by 0.12 eV and PBEsol by 0.14 eV), and by 0.6 at most, and had the right sign in 24 of the 25 of 0.2 eV or more. It missed 6 distances between lines of unlike elements by 0.17 eV on average, or 0.06% (HSE06 by 0.16 eV and PBEsol by 0.24 eV), and by 0.3 at most. In a change of those from one species or surface to another it missed by 0.23 eV, or 25% of the changes' mean size. That met our own marks. It had no case like this one, with such a species on this sort of substrate, so these values' errors may be larger. On the molecules by which we chose the PAW files, r²SCAN's shifts differed on average from those of all-electron PySCF, whose whole core relaxes, by 0.08 eV for Br (3%; 4 molecules; 0.01 eV in the final-state part alone), 0.18 eV for Si (7%; 6 molecules; 0.11 eV in the final-state part alone) and 0.05 eV for C (1%; 10 molecules; 0.03 eV in the final-state part alone). In tests on a few insulators and semiconductors, a line moved by 0.03 eV on average and 0.16 at most with the holes twice as far apart, at the same coverage (21 holes, in PBEsol); by 0.03 eV on average and 0.10 at most with a thicker slab (9 holes, in PBEsol); by 0.01 eV on average and 0.08 at most with a finer k-mesh (15 holes, in PBEsol); by 0.03 eV on average and 0.13 at most with a cutoff of 600 eV and exact projectors (9 holes, in r²SCAN). Between our thin slabs of one compound, the distance of the substrate's own lines from each other varies by up to about 0.4 eV (0.7 in SrTiO₃). No shift of a surface species from a free molecule was checked against measurements, and such a one also has the error of the face's vacuum level. The lines are for this coverage, and include the field of the species in the other cells. In three PBEsol tests outside metals, a quarter of the coverage moved a line by 0.14 to 0.37 eV, or 14 to 27% of the species' change to the vacuum level. A line also depends on its structure: bonds 0.02 Å shorter moved one molecule's Hf 4f by 0.22 eV.", "substrate": {"about": "Its own lines are of a hole on one atom near the clean slab's middle, which is only 5 Å under its outermost atoms, moved by their initial-state shifts to the mean of that element's atoms there.", "binding_energy_eV": {"Si 2p3/2": {"r²SCAN": 105.53, "HSE06": 105.56, "PBEsol": 105.57}, "C 1s": {"r²SCAN": 287.81, "HSE06": 287.9, "PBEsol": 288.1}}, "standard_deviation_of_those_atoms'_levels_in_r²SCAN_eV": {"Si": 0.1, "C": 0.08}, "electronic_permittivity_in_the_slab's_middle_in_r²SCAN": 7.4, "change_of_the_vacuum_level_from_the_clean_face's_in_r²SCAN_eV": 0.13}, "lines": [{"line": "Br 3d5/2", "atom": "Br1", "which_is": "Br, bonded to Si of the surface", "atoms_like_it_with_itself": 1, "bond_lengths_ang": {"surface Si": [2.26]}, "height_over_the_clean_face's_outermost_heavy_atom_ang": 2.0, "binding_energy_eV": {"r²SCAN": 74.16, "HSE06": 74.13, "PBEsol": 74.22}, "shifts": [{"from": "free HBr's Br bonded to H", "eV": {"r²SCAN": -3.2, "HSE06": -3.23, "PBEsol": -3.14}, "initial-state_part_in_r²SCAN_eV": -0.59, "final-state_part_in_r²SCAN_eV": -2.61}], "in_r²SCAN": {"bader_charge_without_and_with_the_hole_e": [-0.71, 0.03], "species'_gain_of_bader_electrons_with_the_hole": 0.26, "correction_for_the_hole's_images_already_included_eV": 3.14}}, {"line": "Si 2p3/2", "atom": "Si2", "which_is": "surface Si bonded to 3 C, and to Br of the species", "atoms_like_it_with_itself": 1, "bond_lengths_ang": {"C": [1.81, 1.82, 1.95], "species Br": [2.26]}, "height_over_the_clean_face's_outermost_heavy_atom_ang": 0.0, "binding_energy_eV": {"r²SCAN": 105.56, "HSE06": 105.59, "PBEsol": 105.58}, "shifts": [{"from": "the substrate's own line", "eV": {"r²SCAN": 0.02, "HSE06": 0.03, "PBEsol": 0.01}, "initial-state_part_in_r²SCAN_eV": -0.11, "final-state_part_in_r²SCAN_eV": 0.13}], "in_r²SCAN": {"bader_charge_without_and_with_the_hole_e": [2.73, 1.77], "correction_for_the_hole's_images_already_included_eV": 2.88}}, {"line": "C 1s", "atom": "C3", "which_is": "surface C bonded to H and 3 Si", "atoms_like_it_with_itself": 1, "bond_lengths_ang": {"H": [1.09], "Si": [1.82, 1.84, 1.98]}, "height_over_the_clean_face's_outermost_heavy_atom_ang": 0.0, "binding_energy_eV": {"r²SCAN": 288.77, "HSE06": 288.86, "PBEsol": 288.93}, "shifts": [{"from": "the substrate's own line", "eV": {"r²SCAN": 0.96, "HSE06": 0.96, "PBEsol": 0.83}, "initial-state_part_in_r²SCAN_eV": 0.72, "final-state_part_in_r²SCAN_eV": 0.24}], "in_r²SCAN": {"bader_charge_without_and_with_the_hole_e": [-2.16, -2.08], "correction_for_the_hole's_images_already_included_eV": 2.81}}], "agreement_of_the_functionals": {"shifts_whose_sign_they_agree_on": 2, "shifts_whose_sign_they_disagree_on": 0, "other_shifts_within_0.1_eV_of_zero_in_one_or_more": 1, "their_mean_span": "0.08 eV, or 6% of the shifts' mean size"}, "clean_face's_top_atoms'_binding_energies_in_r²SCAN_eV": ["C bonded to 3 Si, 0.0 Å deep: 287.25", "Si bonded to 3 C, 0.3 Å deep: 105.29", "Si bonded to 4 C, 1.5 Å deep: 105.42", "C bonded to 4 Si, 1.5 Å deep: 287.97"], "structure": {"about": "In Å, with z along the outward normal. The atoms with lines are numbered, and the rest of the species and the slab's nearest atoms follow.", "cell_ang": [[10.652, 0.0, 0.0], [0.0, 10.068, 0.0], [0.0, 0.0, 22.0]], "atoms": ["Br1 0.00 0.00 0.00", "Si2 -0.96 -0.61 -1.96", "C3 -0.94 2.72 -1.99", "H -0.39 2.35 -1.12", "C -0.90 -2.41 -2.02", "Si -0.72 4.51 -2.24", "C -2.60 0.16 -2.11", "Si -2.56 1.88 -2.24", "C 0.00 0.11 -3.50", "Si 0.01 1.98 -3.56", "Si -1.75 -3.02 -3.52", "Si -3.53 -0.51 -3.54", "C -1.78 5.15 -3.58", "Si 0.69 -3.13 -2.26", "C -3.55 2.65 -3.57", "C 0.89 5.20 -2.07", "C -0.88 2.62 -5.09", "Si -0.88 -0.52 -5.08", "C 1.76 2.65 -3.55", "Si 1.76 -0.50 -3.52", "C 2.74 0.18 -2.13", "C -3.51 -2.39 -3.57", "Si -3.53 4.53 -3.55"]}, "run_times": ["the ground state of a slab in VASP, in PBEsol and then r²SCAN, with its answer to a field (114 atoms): 668 s on 16 vCPUs (AMD EPYC).", "the ground state of a slab in VASP, in PBEsol and then r²SCAN and then HSE06 (114 atoms): 787 s on 16 vCPUs (AMD EPYC).", "a core hole of a slab in VASP, in PBEsol and then r²SCAN, 3 runs (114 atoms): 243 to 502 s each on 16 vCPUs (AMD EPYC, Intel Xeon).", "a core hole of a slab in VASP, in PBEsol and then r²SCAN and then HSE06, 3 runs (114 atoms): 602 to 1,636 s each on 16 vCPUs (AMD EPYC)."]}